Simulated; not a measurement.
{"material": "amorphous Fe₆₈B₁₆Ni₁₂Mo₂Si₂", "nominal_atomic_percent": {"B": 16.0, "Fe": 68.0, "Mo": 2.0, "Ni": 12.0, "Si": 2.0}, "how_its_cells_were_made": "The learned potential PET-OMat-S 1.0 cooled 4 melts of about 100 atoms (starting temperature 2700 to 3300 K) at 74 to 90 K/ps, with its pressure corrected to DFT's, to 45% of their starting temperature, and then to 300 K in a few ps. VASP, in r²SCAN at one k-point, with collinear spin from a ferromagnetic start, then relaxed each glass's atoms and volume at 0 K. So fast a quench leaves more disorder than a real glass has, and the composition may really crystallise or unmix.", "cell": "Number 3 of 4. One cell's values scatter about the glass's.", "atoms_in_the_cell": {"B": 16, "Fe": 68, "Mo": 2, "Ni": 12, "Si": 2}, "structure": {"method": "A learned potential's quench, relaxed in r²SCAN by VASP.", "cubic_cell_side_angstrom": 10.266, "positions_angstrom": {"B": [[1.33, 5.81, 3.97], [0.13, 1.39, 0.21], [6.88, 0.73, 7.93], [8.26, 0.55, 5.27], [6.39, 7.9, 5.1], [3.83, 0.07, 9.97], [1.81, 7.12, 7.26], [1.43, 2.29, 9.75], [4.96, 6.16, 3.33], [0.02, 9.25, 8.24], [8.07, 3.88, 7.72], [3.78, 2.45, 7.13], [5.99, 7.02, 8.43], [8.88, 7.17, 3.32], [2.18, 9.04, 4.31], [6.55, 0.75, 1.65]], "Fe": [[2.59, 3.85, 0.04], [1.48, 0.27, 8.97], [9.51, 2.18, 4.83], [6.81, 9.02, 8.44], [6.87, 8.16, 2.76], [2.12, 1.02, 0.99], [7.25, 6.23, 4.14], [4.57, 1.49, 5.52], [6.57, 7.6, 0.19], [0.0, 5.58, 0.01], [4.77, 8.26, 3.92], [4.74, 3.94, 5.85], [0.49, 7.68, 4.19], [1.72, 2.93, 7.84], [9.73, 5.44, 2.61], [9.82, 3.14, 9.02], [2.67, 7.31, 2.91], [2.42, 3.14, 5.53], [1.24, 9.26, 6.32], [6.8, 2.24, 4.81], [7.45, 2.82, 9.33], [6.59, 5.54, 1.7], [9.32, 5.56, 7.79], [0.38, 3.28, 1.22], [7.99, 0.68, 3.24], [3.7, 6.5, 7.77], [5.88, 2.53, 7.53], [2.55, 0.91, 6.88], [4.77, 0.28, 7.8], [2.83, 7.35, 5.49], [5.4, 3.6, 10.06], [8.4, 4.16, 0.91], [4.42, 1.76, 1.3], [0.71, 3.78, 3.91], [8.45, 1.65, 1.06], [1.78, 1.06, 4.55], [8.37, 8.43, 4.85], [5.08, 9.52, 1.37], [3.56, 1.94, 9.18], [8.16, 1.95, 6.89], [9.44, 5.75, 5.03], [1.42, 5.42, 6.04], [2.91, 8.86, 7.92], [6.0, 0.91, 9.89], [5.13, 8.13, 6.81], [8.39, 3.59, 3.3], [4.63, 8.44, 9.43], [3.73, 9.64, 5.52], [0.08, 9.49, 0.38], [5.59, 0.47, 3.47], [10.11, 7.48, 6.79], [6.45, 9.94, 5.89], [8.86, 7.84, 9.09], [9.26, 9.02, 2.5], [6.11, 5.07, 7.57], [7.72, 9.55, 0.75], [8.54, 6.95, 1.21], [3.82, 4.19, 8.18], [7.48, 7.06, 6.75], [3.35, 0.12, 3.01], [0.11, 1.34, 2.59], [7.55, 5.52, 9.4], [8.7, 9.59, 6.9], [6.47, 2.78, 2.02], [4.61, 7.24, 1.56], [1.15, 7.66, 9.13], [2.66, 8.81, 0.68], [1.51, 5.28, 8.43]], "Mo": [[4.24, 4.62, 1.85], [8.84, 0.54, 9.06]], "Ni": [[0.16, 1.14, 6.85], [5.1, 6.24, 5.35], [4.93, 5.88, 9.79], [0.71, 7.36, 1.5], [7.63, 4.28, 5.82], [10.06, 10.08, 4.61], [1.28, 9.48, 2.6], [5.94, 4.38, 3.86], [1.77, 5.12, 2.06], [10.08, 3.67, 6.54], [3.22, 5.04, 4.14], [2.42, 2.74, 2.66]], "Si": [[4.44, 2.68, 3.59], [2.68, 6.35, 0.28]]}}, "density": {"method": "The volume that VASP's r²SCAN gave after the learned potential's quench.", "known_error": "Against 31 measured amorphous metals it was 3% high on average, and its root-mean-square error in a change was 9%.", "g_per_cm3": 7.55}}